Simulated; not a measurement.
{"formula": "La7Co2Bi3", "space_group": "Cmmm", "property": "relaxed structure and formation energy", "method": {"name": "r²SCAN+rVV10", "program": "our DFT code", "known_error": "On compounds with a large volume per atom in our tests, it missed measured formation enthalpies by 0.06 eV per atom and volumes by 1.7% on average. Its competing phases and elements may have used any of our builds. Put on one zero, their energies agreed within 0.13 meV per atom in nine of ten, but about one magnetic run in fifty ended in another state."}, "notes": ["A learned potential took the relaxation's first steps, and DFT finished it. No distortion of lower symmetry was looked for, except any that an order of spins or orbitals brings, so the crystal may be unstable against one.", "The values with spin–orbit coupling rest on a further run, with no atom moved and the spins started along c. All the others leave it out. In our tests on six compounds, our DFT code and VASP differed by 0.01 eV per atom on average in the coupling's effect on the formation energy.", "The hull is built from a list of measured and predicted phases of these elements, in the same method. Most of those were relaxed by a learned potential and then loosely by DFT, which in a few left the potential's cell as it was.", "In our tests the cohesive energies of 22 transition metals missed by 0.4 eV per atom on average, and a compound carries its elements' errors in proportion.", "Without spin–orbit coupling, which lowers free atoms of Tl, Pb, Bi and Po, the cohesive energy is too high.", "The states at the Fermi level are averaged over about 0.1 eV.", "A label such as La1 counts that element's sites, in the structure's order.", "Our list of phases has no other structure of this formula, so none was compared.", "r²SCAN puts the magnetic metals Cr, Fe and Co too low in energy beside many of their compounds, so one that has been made can seem unstable, most of all where that element is among its competing phases. In our tests, the formation energies of CoSb, Co₂P, Zr₂Co, HfCo₂, FeGe, FeSi and Cr₃Si lay about 0.1 to 0.2 eV per atom above measured ones, but those of Pt's alloys with Cr or Fe (CrPt₃, FePt, FePt₃ and Fe₃Pt) lay about as far below."], "caution": "Some of these results are doubtful; see the notes after them.", "structure": {"cell": {"a": 5.234, "b": 27.595, "c": 4.977}, "sites": [["La", "2a", 0, 0, 0], ["La", "4i", 0, 0.2057, 0], ["La", "4i", 0, 0.3994, 0], ["La", "4j", 0, 0.0995, 0.5], ["Co", "4i", 0, 0.1005, 0], ["Bi", "2c", 0.5, 0, 0.5], ["Bi", "4j", 0, 0.3105, 0.5]], "relaxed_in": "r²SCAN+rVV10", "before_relaxation": {"source": "a calculated one from the Alexandria database", "space_group": "Cmmm", "cell": {"a": 5.302, "b": 27.581, "c": 5.064}, "sites": [["La", "2a", 0, 0, 0], ["La", "4i", 0, 0.2054, 0], ["La", "4i", 0, 0.3989, 0], ["La", "4j", 0, 0.0996, 0.5], ["Co", "4i", 0, 0.1009, 0], ["Bi", "2c", 0.5, 0, 0.5], ["Bi", "4j", 0, 0.3099, 0.5]]}}, "values": {"formation_energy_eV_per_atom": -0.634, "energy_above_hull_meV_per_atom": 77, "cohesive_energy_eV_per_atom": 4.57, "band_gap_eV": 0.0, "states_at_fermi_level_per_eV_per_atom": 0.63, "unenhanced_sommerfeld_coefficient_mJ_per_K2_per_mol_of_atoms": 1.48, "density_g_per_cm3": 7.93, "volume_Å3_per_atom": 29.95, "magnetic_order": "ferromagnetic", "kind_of_order_is_decided_in_this_method": false, "net_moment_μB_per_formula_unit": 0.83, "formation_energy_with_spin_orbit_eV_per_atom": -0.617, "band_gap_with_spin_orbit_eV": 0.0, "states_at_fermi_level_with_spin_orbit_per_eV_per_atom": 0.63, "dimensions_of_bonding": 3, "is_polar": false, "nearest_neighbours_Å": {"La–Co": 2.49, "La–Bi": 3.49}, "neighbours": {"La1, La3 and La4": "2 Co at 2.49 to 2.77 Å (179 to 180° apart), 4 Bi at 3.49 to 3.79 Å and 8 La at 3.61 to 3.91 Å", "La2": "1 Co at 2.90 Å, 6 La (2 at 3.58, 2 at 3.85 and 2 at 3.91 Å) and 6 Bi (4 at 3.64 and 2 at 3.82 Å)", "Co": "6 La at 2.49 to 2.90 Å [octahedron, uneven bonds]", "Bi1": "12 La (4 at 3.61, 4 at 3.73 and 4 at 3.79 Å) [cuboctahedron]", "Bi2": "10 La at 3.49 to 3.82 Å"}, "lowest_mixture_of_other_formulas": [{"formula": "La5CoBi2", "space_group": "Pbam", "share_of_atoms": 0.889, "formation_energy_eV_per_atom": -0.718, "structure_is_from": "Alexandria"}, {"formula": "LaBi", "space_group": "Fm-3m", "share_of_atoms": 0.056, "formation_energy_eV_per_atom": -1.305, "structure_is_from": "the Materials Project"}, {"formula": "Co", "share_of_atoms": 0.056}], "energy_above_that_mixture_meV_per_atom": 77}, "notes_on_the_results": {"notes": ["The formation energy is relative to double hcp La, ferromagnetic fcc Co (lower in r²SCAN+rVV10 than its usual form) and rhombohedral Bi.", "The magnetic order is undecided, since a rougher run with opposed spins, which are slight within the atomic spheres, ended near or below parallel spins and wasn't followed up. DFT often gives a metal weak moments that the real one lacks, so this one's may not be real."]}, "run_times": {"relaxation_and_ground_state": ["The learned potential PET-OMat, first guess at the structure, which DFT may not use (12 atoms): 9 s on 4 vCPUs (Intel Xeon).", "Our DFT code, r²SCAN+rVV10 single point, 2 runs (12 atoms): 19 s (120 k-points, light settings) and 26 s (30 k-points, spin-polarised) on 4 vCPUs (AMD EPYC).", "Our DFT code, r²SCAN+rVV10 single point, 10 runs: from 14 s (12 atoms, 120 k-points, spin-polarised, light settings) to 96 s (24 atoms, 80 k-points, spin-polarised, light settings) on 16 vCPUs, summing to 5.9 min.", "Our DFT code, r²SCAN+rVV10 relaxation, 2 runs (12 atoms, 100 k-points, 6 steps): 18 s and 39 s (spin-polarised) on 16 vCPUs (AMD EPYC).", "Our DFT code, r²SCAN+rVV10 single point with band energies (12 atoms, 240 k-points, bands at 125 k-points, spin-polarised): 43 s on 16 vCPUs (AMD EPYC).", "Our DFT code, r²SCAN+rVV10 single point with density of states (12 atoms, 60 k-points, 480-point k-mesh for the density of states, spin-polarised): 23 s on 16 vCPUs (AMD EPYC).", "Our DFT code, r²SCAN+rVV10+SOC single point with density of states (12 atoms, 60 k-points, 480-point k-mesh for the density of states): 2.5 min on 16 vCPUs (AMD EPYC).", "Together these used 2.8 vCPU-hours."]}}